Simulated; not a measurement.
{"film": "amorphous In–Zn oxide (In:Zn = 2:1)", "defect": "an oxygen vacancy", "method": "Plane-wave PAW DFT in VASP 6.6.1, with the potentials In_d, Ga_d_GW, Zn, O and H, at 450 eV, in a periodic amorphous cell of about 72 metal atoms, made self-consistent at the one k-point (¼, ¼, ¼). Each run begins with a rough one in PBEsol, which in a charged cell gives a BRMIX warning, as it starts from neutral atoms. Every run is a single point at a structure that r²SCAN relaxed in our DFT code, in a cell that a learned potential had quenched. A defect's structure is a minimum from a search about one site. It needn't be the lowest there, nor its charge the stable one. The cell has one defect for about 100 O, and a uniform background cancels any charge. Its O are matched to the perfect film's by the least movement, which also names any vacant site, and a distance from the defect is from the nearest of that site and its H. The O K edge is the absorption of X-rays by one O's 1s electron, in the dipole approximation, as the mean of three polarisations. The cell is made self-consistent, without spin, with a whole 1s electron or half of one taken from that O and from the cell, in the meta-GGA r²SCAN or LAK. With that density held, the empty levels are found at four special k-points. A line's energy is its level, plus the cost in total energy of the whole hole in the same functional, plus one constant for each method, which puts crystalline ZnO's highest peak at 537.6 eV, the median of seven published spectra, which span 1.1 eV. Lines are Gaussians, 1 eV wide at half height, and there are no vibrations or excitations of a second electron. Everything is for 528 to 548 eV. The edge is where the cross-section first reaches 0.25 Mb, the mean energy is weighted by it, and a peak is a maximum that stands out by 3% of the highest. An initial-state shift is the depth of r²SCAN's 1s level with no hole, less the mean in the perfect cell. For that, the levels of the half of the atoms that lie furthest from the defect are aligned with the perfect cell's. The O is the hydroxyl's, or at a vacancy the one within 4 Å whose level the vacancy changes most, up or down. It's compared with the O at the same site of the perfect film. A film's spectrum would be the mean over all its O. In, Ga and Zn count as bonded to O within 2.65, 2.35 and 2.5 Å, and to H within 2.45, 2.2 and 2.25, and H to O within 1.3.", "film's_making": "The film is modelled by 8 cubic, periodic and stoichiometric cells of 168 atoms, with no surface and no hydrogen of their own. A learned potential cooled each from a melt, at 30 K/ps from 1,900 to 700 K, at no pressure. Most compositions were cooled more slowly, but those like this one then tend to crystallise. r²SCAN relaxed the cells to zero pressure, though a cube keeps a shear stress of about 1 GPa, and aged them: it put a vacancy (neutral, and +2) or a proton at each O, or a hydride beside each metal atom, relaxed, undid that and relaxed again, and kept any form that was over 0.04 eV lower with no O–O or metal–metal bond. A wider search can still find lower ones. A sputtered or ALD film isn't made so, and its structure may differ.", "known_errors": "At three sites in r²SCAN with a whole hole, a 3×3×3 mesh in place of the four k-points changed the cross-section by 1% on average, and moved the edge and peaks by at most 0.1 eV, though a faint peak can come or go. No larger cell was tried, and no second code has repeated a spectrum.", "lab_check": "Six measured peaks of crystalline β-Ga₂O₃, In₂O₃ and Mg(OH)₂ were compared with our nearest ones. On the scale that we had fixed beforehand, from the highest peaks of ZnO and MgO, r²SCAN's with a whole hole were 1.0 eV off on average, or 30% of the peaks' spacing, which misses our bar of 15%. That matched different peaks of MgO, so after seeing the spectra we set the scale here on ZnO alone. On it the miss is 0.5 eV (15%) with a whole hole in either functional, which is no fresh test. Half a hole does as well on the oxides, but gives no separate first peak in the hydroxide. The heights weren't checked, and we found no measured spectrum of a film like these or of a defect.", "series": "O K edges: oxygen vacancies in amorphous In–Zn oxide (In:Zn = 2:1)", "cell": {"name": "cell 7, site 147", "atoms_with_no_defect": "In48 Zn24 O96", "side_Å": 13.01, "film's_density_g/cm³": 6.48}, "charge": "0", "metals_about_the_vacant_site_in_the_perfect_film": "In3Zn", "atoms_within_4_Å_of_the_defect_or_described_below,_by_their_numbers_in_this_cell,_xyz_in_Å": "the vacant site: 0.00 0.00 0.00; In 9: -0.97 0.68 0.32; In 11: 0.82 -1.84 0.97; In 8: 0.43 -0.58 -2.27; O 156: 1.15 -2.13 -1.02; Zn 63: 1.63 1.17 1.71; O 107: -0.34 1.27 2.31; O 89: 2.52 1.27 0.04; O 74: -1.01 -1.80 2.03; O 100: -1.43 2.51 -0.47; O 162: -1.39 0.45 -2.56; O 79: -3.00 0.02 0.11; O 126: 1.98 -0.69 2.18; O 132: 1.21 1.34 -2.54; In 12: -2.83 -2.05 0.71; Zn 67: -0.58 -0.28 3.53; In 44: -0.67 2.51 -2.50; O 108: -1.77 -3.51 -0.36", "about_this_form": ["In r²SCAN this form's highest filled level lies over the conduction edge or within 0.3 eV of it, so in a larger cell the band may take its electrons."], "O": "atom 74", "is": "the most changed O within 4 Å", "neighbours_(and_how_many_O_each_metal_has)": "In at 2.10 Å (5 O), In at 2.12 Å (4 O), Zn at 2.18 Å (4 O), In at 2.27 Å (5 O)", "from_the_defect_Å": 2.89, "in_the_perfect_film": "In at 2.07 Å (5 O), In at 2.12 Å (5 O), In at 2.16 Å (5 O)", "moved_from_there_Å": 0.33, "initial-state_shift_in_r²SCAN_eV": 0.59, "of_which_the_change_from_the_perfect_film_eV": 0.58, "absorption_in_the_perfect_film": {"cross-section_in_Mb_at_every_0.5_eV_from_528_eV": {"r²SCAN, whole hole": "0.00 0.00 0.00 0.00 0.02 0.07 0.16 0.29 0.50 0.76 0.97 0.93 0.78 0.72 0.77 0.85 0.81 0.74 0.77 0.78 0.69 0.55 0.45 0.41 0.44 0.42 0.36 0.32 0.30 0.30 0.30 0.28 0.28 0.31 0.33 0.36 0.37 0.36 0.35 0.35 0.34", "r²SCAN, half a hole": "0.00 0.00 0.00 0.01 0.05 0.11 0.20 0.32 0.51 0.80 0.98 0.92 0.80 0.80 0.93 1.01 0.92 0.93 1.03 1.04 0.88 0.69 0.58 0.59 0.62 0.54 0.44 0.39 0.36 0.36 0.33 0.33 0.33 0.35 0.39 0.41 0.40 0.39 0.38 0.36 0.34", "LAK, whole hole": "0.00 0.00 0.00 0.00 0.02 0.07 0.16 0.30 0.49 0.74 0.93 0.90 0.78 0.74 0.79 0.84 0.76 0.68 0.71 0.75 0.68 0.55 0.43 0.39 0.42 0.42 0.36 0.32 0.30 0.29 0.29 0.28 0.28 0.30 0.32 0.35 0.37 0.35 0.35 0.35 0.33"}, "peaks_in_eV_(and_Mb)": {"r²SCAN, whole hole": "533.1 (0.99), 535.6 (0.86), 537.3 (0.79), 546.0 (0.37)", "r²SCAN, half a hole": "533.1 (0.99), 535.4 (1.01), 537.2 (1.06), 539.9 (0.63), 545.5 (0.41)", "LAK, whole hole": "533.2 (0.95), 535.4 (0.84), 537.5 (0.75), 540.2 (0.43), 545.9 (0.37)"}, "edge_eV": {"r²SCAN, whole hole": 531.36, "r²SCAN, half a hole": 531.25, "LAK, whole hole": 531.35}, "mean_energy_eV": {"r²SCAN, whole hole": 538.02, "r²SCAN, half a hole": 538.07, "LAK, whole hole": 538.01}}, "absorption_with_the_defect": {"cross-section_in_Mb_at_every_0.5_eV_from_528_eV": {"r²SCAN, whole hole": "0.00 0.00 0.00 0.00 0.01 0.07 0.17 0.28 0.44 0.74 1.03 1.04 0.87 0.77 0.78 0.78 0.79 0.74 0.63 0.62 0.66 0.65 0.60 0.54 0.50 0.47 0.41 0.33 0.28 0.28 0.30 0.29 0.26 0.29 0.31 0.31 0.34 0.34 0.31 0.32 0.37", "r²SCAN, half a hole": "0.00 0.00 0.00 0.01 0.07 0.14 0.21 0.33 0.52 0.82 1.09 1.10 0.89 0.82 0.92 0.99 0.99 0.85 0.78 0.81 0.84 0.83 0.77 0.71 0.68 0.61 0.48 0.37 0.34 0.36 0.34 0.32 0.34 0.35 0.35 0.37 0.38 0.34 0.34 0.38 0.40", "LAK, whole hole": "0.00 0.00 0.00 0.00 0.02 0.08 0.19 0.28 0.45 0.74 1.00 1.01 0.86 0.78 0.78 0.74 0.74 0.68 0.58 0.59 0.63 0.64 0.58 0.52 0.48 0.44 0.40 0.33 0.28 0.28 0.29 0.28 0.26 0.28 0.30 0.31 0.34 0.33 0.29 0.31 0.36"}, "peaks_in_eV_(and_Mb)": {"r²SCAN, whole hole": "533.2 (1.07), 538.2 (0.66), 546.2 (0.35)", "r²SCAN, half a hole": "533.2 (1.14), 535.7 (1.01), 538.2 (0.84), 545.8 (0.39)", "LAK, whole hole": "533.2 (1.04), 538.3 (0.64), 546.2 (0.34)"}, "edge_eV": {"r²SCAN, whole hole": 531.36, "r²SCAN, half a hole": 531.21, "LAK, whole hole": 531.34}, "mean_energy_eV": {"r²SCAN, whole hole": 537.95, "r²SCAN, half a hole": 537.96, "LAK, whole hole": 537.91}}, "change_from_the_perfect_film_eV": {"edge": {"r²SCAN, whole hole": 0.01, "r²SCAN, half a hole": -0.04, "LAK, whole hole": -0.01}, "mean energy": {"r²SCAN, whole hole": -0.07, "r²SCAN, half a hole": -0.11, "LAK, whole hole": -0.1}}, "run_times": ["r²SCAN ground state, with core levels and field gradients, in VASP, 2 runs (167 to 168 atoms): 639 to 686 s each on 16 vCPUs (AMD EPYC).", "r²SCAN single point with a core hole, and its absorption at that density, in VASP, 2 runs (167 to 168 atoms): 2,243 to 2,971 s each on 16 vCPUs (AMD EPYC).", "r²SCAN single point with half a core hole, and its absorption at that density, in VASP, 2 runs (167 to 168 atoms): 1,407 to 1,951 s each on 16 vCPUs (AMD EPYC, Intel Xeon).", "LAK single point with a core hole, and its absorption at that density, in VASP, 2 runs (167 to 168 atoms): 2,376 to 3,518 s each on 16 vCPUs (AMD EPYC).", "LAK ground state, with core levels and field gradients, in VASP, 2 runs (167 to 168 atoms): 668 to 770 s each on 16 vCPUs (Intel Xeon)."]}